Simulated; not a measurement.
{"formula": "GeSbTe3", "space_group": "R-3", "property": "vacancy", "of": {"defect": "Ge vacancy", "charge": 0}, "method": {"name": "r²SCAN+rVV10 supercell, relaxed in a fixed cell", "program": "dft", "known_error": "In 25 pure metals the vacancy's energy was 0.3 eV from the measured one on average and up to 1.1 eV off, and five vacancies other than O's in compounds with a gap were 0.2 to 1.1 eV too low; no alloy or metallic compound was checked, and of magnetic compounds only two oxides, whose O vacancies were 0.3 and 0.9 eV too high."}, "notes": ["It is in a supercell of 70 atoms that repeats every 13.2 Å.", "In the compound the chemical potential of Ge is at most its element's, and wherever it is lower, the vacancy costs less by as much.", "This functional tends to spread holes that may really be localised, with a distortion and a deep level, and no starting structure was made to localise a single one.", "Only the neutral defect was calculated, though in a crystal with a gap a charged one may cost less.", "The values leave out spin–orbit coupling.", "The remaining notes are on the crystal's structure and ground state.", "The ground state's two gaps alone don't show whether spin–orbit coupling has inverted the bands.", "Without spin–orbit coupling, a narrow gap in r²SCAN+rVV10 of a compound of Sb, Te, Hg or Tl can be too wide as well as too narrow.", "With spin–orbit coupling a gap in r²SCAN+rVV10 is usually too narrow, unless the bands are inverted, so it needn't be nearer the real one than the gap without."], "caution": "Some of these results are doubtful; see the notes after them.", "structure": {"cell": {"a": 7.268, "c": 21.449}, "sites": [["Ge", "6c", 0, 0, 0.056], ["Sb", "6c", 0, 0, 0.3337], ["Te", "18f", 0.0023, 0.342, 0.9079]], "relaxed_in": "r²SCAN+rVV10", "starting_structure": "a guess, made by putting other elements into another crystal's structure, and relaxing or resizing it with learned potentials"}, "values": {"formation_energy_with_its_atom_put_in_its_element_eV": 0.57, "the_same_with_no_atom_moved_eV": 2.5, "element_as": "Ge (space group Fd-3m)", "change_of_net_moment_muB": 0.0}, "ground_state": {"method": "r²SCAN+rVV10", "program": "dft", "energy_above_hull_meV_per_atom": 0, "magnetic_order": "none"}, "notes_on_the_results": {"notes": ["Relaxing moves the nearest atoms: 1 Ge by 1.20 Å inwards; 3 Te by 0.27 Å inwards. The distances that shorten by 0.4 Å or more, to under 3.6 Å, are 3 Ge–Te from 4.03 to 2.86 Å.", "The crystal's gap in r²SCAN+rVV10 is 0.35 eV, and the vacancy leaves 4.0 holes in the valence band or near it. Electrons or holes crowd the band of so small a cell, and an estimate of that, 0.41 eV, has been taken off the energy. Even so, the vacancy's energy can lie 0.5 eV from a lone one's.", "A learned potential (PET-OMat) gave DFT its first guess, and found no other low minimum by pushing the atoms around this vacancy. From the undistorted crystal, DFT reached the same energy. A further starting structure for DFT had a new bond between two of the vacancy's anions. That gave no clearly lower form.", "The remaining notes are on the crystal's structure and ground state.", "An estimate puts this formula's other structure higher. It rests on a stored DFT result in the DFT code's r²SCAN+D4, shifted by a fit to the scale of the DFT code's r²SCAN+rVV10. Only the shift depends on a structure that a learned potential relaxed."]}, "run_times": {"this_property": ["The learned potential PET-OMat, relaxations of a supercell with a vacancy (69 atoms, 1 defect position): 41 s on 16 vCPUs (AMD EPYC).", "r²SCAN+rVV10 relaxation in a fixed cell, 4 runs (2×2×2 k-mesh): from 54 s (70 atoms, 6 steps) to 2.4 min (69 atoms, 10 steps) on 16 vCPUs (AMD EPYC), summing to 5.4 min.", "r²SCAN+rVV10 single point, 9 runs: from 7 s (10 atoms, 189 k-points) to 2.0 min (69 atoms, 2×2×2 k-mesh, spin-polarised) on 16 vCPUs (AMD EPYC), summing to 11 min.", "r²SCAN+rVV10 single point (10 atoms, 56 k-points): 9 s on 4 vCPUs (AMD EPYC).", "Together these used 4.5 vCPU-hours.", "Its runs, timed or not, include those on the perfect crystal, but not any shared ones behind its element's energy."]}}